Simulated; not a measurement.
{"formula": "HgTe", "space_group": "F-43m", "property": "relaxed structure and ground state", "method": {"name": "r²SCAN", "program": "VASP 6.6.1", "in_general": "The crystal is relaxed with density functional theory in VASP, a plane-wave PAW code, using r²SCAN, a meta-GGA functional, with spin. DFT starts from a learned potential's guess (PET-MAD or PET-OMat) where that lies near the starting structure, and from the starting structure too where the guess goes far. A few collinear magnetic orders are tried wherever a moment survives, and the relaxation keeps the starting symmetry unless such an order lowers it. All this is at 0 K, for perfectly ordered crystals, without zero-point energy, spin–orbit coupling, a Hubbard U or long-range dispersion forces. VASP gives the energies, forces and stresses, and our own optimiser moves the atoms and the cell, with the stress corrected for the finite cutoff."}, "values": {"volume_Å3_per_atom": 35.42, "density_g_per_cm3": 7.69, "formation_energy_eV_per_atom": -0.205, "cohesive_energy_eV_per_atom": 1.56, "band_gap_eV": 0.0, "magnetic_order": "none"}, "structure": {"cell": {"a": 6.568}, "sites": [["Hg", "4a", 0, 0, 0], ["Te", "4c", 0.25, 0.25, 0.25]], "relaxed_in": "r²SCAN", "starting_structure": "a measured one from the Crystallography Open Database", "before_relaxation": {"space_group": "F-43m", "cell": {"a": 6.46}, "sites": [["Hg", "4a", 0, 0, 0], ["Te", "4c", 0.25, 0.25, 0.25]]}}, "measured": ["Measured at an unlisted temperature: a = 6.460 Å (Delves and Lewis, Journal of Physics and Chemistry of Solids 24, 549, 1963; COD 1537778). The relaxed volume is 5.1% larger."], "notes_on_the_results": {"notes": ["Relaxed HgTe: space group F-43m, 2 atoms in the primitive cell, 35.42 Å³ per atom, 7.69 g/cm³", "Neighbours: Hg has 4 Te at 2.84 Å [HgTe₄ tetrahedron]. Te has 4 Hg at 2.84 Å.", "Formation energy: −0.205 eV per atom, from solid Hg (space group R-3m) and trigonal Te (space group P3_121).", "Magnetism: no moments. No lower state came from starting with parallel spins.", "Band gap (r²SCAN): none, or under 0.05 eV, as the valence and conduction bands touch or nearly do. The density of states at the Fermi level, averaged over about 0.1 eV, is under 0.02 per eV per atom."]}, "run_times": {"this_calculation": ["VASP, r²SCAN single point, 3 runs (2 atoms, light settings): from 21 s (4×4×4 k-mesh, spin-polarised) to 42 s (8×8×8 k-mesh, spin-polarised) on 4 vCPUs (AMD EPYC), summing to 86 s.", "The learned potential PET-OMat, finite-difference Hessian to precondition DFT's relaxation, 2 runs (2 atoms): 8 to 10 s each on 4 vCPUs (AMD EPYC).", "VASP, r²SCAN relaxation, 2 runs (2 atoms, 3 steps): 83 s (9×9×9 k-mesh) and 1.9 min (12×12×12 k-mesh) on 4 vCPUs (AMD EPYC).", "VASP, r²SCAN single point with band energies (2 atoms, 9×9×9 k-mesh, bands at 256 k-points): 87 s on 4 vCPUs (AMD EPYC).", "Together these used 26 vCPU-minutes."]}}